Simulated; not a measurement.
{"formula": "Rb3K2NaI6", "space_group": "C2/m", "property": "relaxed structure and formation energy", "method": {"name": "r²SCAN+rVV10", "program": "our DFT code"}, "notes": ["A learned potential took the relaxation's first steps, and DFT finished it. No distortion of lower symmetry was looked for, except any that an order of spins or orbitals brings, so the crystal may be unstable against one.", "The values with spin–orbit coupling rest on a further run, with no atom moved. All the others leave it out. In our tests on six compounds, our DFT code and VASP differed by 0.01 eV per atom on average in the coupling's effect on the formation energy.", "The hull is built from a list of measured and predicted phases of these elements, in the same method. Most of those were relaxed by a learned potential and then loosely by DFT, which in a few left the potential's cell as it was.", "A label such as Rb1 counts that element's sites, in the structure's order.", "The formation energy is relative to bcc Rb, bcc K, bcc Na and solid I₂.", "Our list of phases has no other structure of this formula, so none was compared.", "The gap of a halide in r²SCAN+rVV10 is typically 25 to 35% too narrow, by our tests.", "With spin–orbit coupling a gap in r²SCAN+rVV10 is usually too narrow, so it needn't be nearer the real one than the gap without."], "values": {"formation_energy_eV_per_atom": -1.654, "energy_above_hull_meV_per_atom": 11, "cohesive_energy_eV_per_atom": 2.84, "band_gap_eV": 4.38, "gap_is_direct": true, "least_direct_gap_eV": 4.38, "density_g_per_cm3": 3.53, "volume_Å3_per_atom": 43.89, "magnetic_order": "none", "formation_energy_with_spin_orbit_eV_per_atom": -1.639, "band_gap_with_spin_orbit_eV": 4.07, "least_direct_gap_with_spin_orbit_eV": 4.07, "dimensions_of_bonding": 3, "is_polar": false, "nearest_neighbours_Å": {"Na–I": 3.32, "K–I": 3.48, "Rb–I": 3.59}, "neighbours": {"Rb1": "6 I (4 at 3.59 and 2 at 3.72 Å) [RbI₆ octahedron, angles 83 to 97°]", "Rb2": "6 I (2 at 3.59, 2 at 3.61 and 2 at 3.68 Å) [RbI₆ octahedron, angles 83 to 95°]", "K": "6 I (2 at 3.48 and 4 at 3.49 Å) [KI₆ octahedron, angles 83 to 94°]", "Na": "6 I (4 at 3.32 and 2 at 3.34 Å) [NaI₆ octahedron]", "I1": "1 Na at 3.34 Å, 2 K at 3.49 Å and 3 Rb (2 at 3.61 and 1 at 3.72 Å)", "I2": "1 Na at 3.32 Å, 2 K at 3.48 and 3.49 Å and 3 Rb (2 at 3.59 and 1 at 3.68 Å)"}, "lowest_mixture_of_other_formulas": [{"formula": "RbI", "space_group": "Fm-3m", "share_of_atoms": 0.5, "formation_energy_eV_per_atom": -1.71, "structure_is_from": "the Materials Project"}, {"formula": "KI", "space_group": "Fm-3m", "share_of_atoms": 0.333, "formation_energy_eV_per_atom": -1.693, "structure_is_from": "the Materials Project"}, {"formula": "NaI", "space_group": "Fm-3m", "share_of_atoms": 0.167, "formation_energy_eV_per_atom": -1.472, "structure_is_from": "the Materials Project"}], "energy_above_that_mixture_meV_per_atom": 11}, "structure": {"cell": {"a": 8.623, "b": 14.921, "c": 8.679, "beta": 109.38}, "sites": [["Rb", "2a", 0, 0, 0], ["Rb", "4g", 0, 0.3284, 0], ["K", "4h", 0, 0.1653, 0.5], ["Na", "2d", 0, 0.5, 0.5], ["I", "4i", 0.2591, 0, 0.7329], ["I", "8j", 0.2351, 0.3404, 0.7281]], "relaxed_in": "r²SCAN+rVV10", "before_relaxation": {"source": "a calculated one from the Alexandria database", "space_group": "C2/m", "cell": {"a": 8.819, "b": 15.286, "c": 8.862, "beta": 109.46}, "sites": [["Rb", "2a", 0, 0, 0], ["Rb", "4g", 0, 0.3297, 0], ["K", "4h", 0, 0.1661, 0.5], ["Na", "2d", 0, 0.5, 0.5], ["I", "4i", 0.259, 0, 0.7311], ["I", "8j", 0.2362, 0.3404, 0.73]]}}, "notes_on_the_results": {"notes": ["No moments survive from a start with parallel spins.", "The band gap is direct, at Γ."], "on_the_method": {"known_error": "On compounds with a large volume per atom in our tests, it missed measured formation enthalpies by 0.06 eV per atom and volumes by 1.7% on average. Its competing phases and elements may have used any of our builds. Put on one zero, their energies agreed within 0.13 meV per atom in nine of ten, but about one magnetic run in fifty ended in another state."}}, "run_times": {"relaxation_and_ground_state": ["The learned potential PET-MAD, first guess at the structure, which DFT may not use (12 atoms): 9 s on 4 vCPUs (AMD EPYC).", "Our DFT code, r²SCAN+rVV10 single point (12 atoms, 3×3×3 k-mesh, spin-polarised): 9 s on 16 vCPUs (Intel Xeon).", "Our DFT code, r²SCAN+rVV10 single point (12 atoms, 16 k-points): 16 s on 4 vCPUs (Intel Xeon).", "Our DFT code, r²SCAN+rVV10 relaxation, 2 runs (12 atoms): 12 s (3×3×3 k-mesh, 5 steps) and 13 s (84 k-points, 2 steps) on 16 vCPUs (Intel Xeon).", "Our DFT code, r²SCAN+rVV10 single point with band energies (12 atoms, 3×3×3 k-mesh, bands at 51 k-points): 20 s on 16 vCPUs (Intel Xeon).", "Our DFT code, r²SCAN+rVV10 single point with band energies (12 atoms, 3×3×3 k-mesh, bands at 5 k-points): 19 s on 4 vCPUs (Intel Xeon).", "Our DFT code, r²SCAN+rVV10+SOC single point with band energies, 2 runs (12 atoms, 16 k-points): 21 s (bands at 9 k-points) and 22 s (with a search for the band edges over many further k-points) on 16 vCPUs (Intel Xeon).", "Together these used 29 vCPU-minutes."]}}